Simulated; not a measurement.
{"series": "β-Hydride elimination from NEtMe in MH(NEtMe), in the gas", "what_changes": "the central atom, M", "about": "These values are gathered from the members' own records, and the series may have further members that aren't given here. A pair of members is compared in the methods that have both. The methods disagree on it if two put it in opposite orders, each by more than any stated margin, and it's otherwise too close to tell if one is within that margin. Signs are counted likewise. A percentage is null where the mean size is within the margin. Agreement between methods doesn't show that they're right.", "quantities": [{"quantity": "the reaction's enthalpy at 298 K, in kJ/mol", "methods_and_checks": ["Single points, in Gaussian bases, on PBE0-D3(BJ) structures, with shared vibrational and spin–orbit terms. CCSD(T) is in a triple-zeta basis, with MP2's correction to quadruple zeta. A member may never have been made. The check that follows covers only the members that are marked as within it. On 16 measured enthalpies of reductive elimination (of H2, CH4, SiH4 or a halogen, mostly from groups 13 and 14), ωB97M-V is off by a mean of 11 kJ/mol (3.7%), and passes the marks that were set beforehand."], "members": [{"member": "ZnH(NEtMe)", "ωB97M-V": 88.8, "PBE0-D3(BJ)": 99.5, "r²SCAN-D4": 96.7, "ωB97M(2)": 97.1, "CCSD(T)": 103.4}, {"member": "SeH(NEtMe)", "ωB97M-V": 1.3, "PBE0-D3(BJ)": 9.5, "r²SCAN-D4": 0.0, "ωB97M(2)": 4.7, "CCSD(T)": 0.2}, {"member": "TeH(NEtMe)", "ωB97M-V": 20.3, "PBE0-D3(BJ)": 28.3, "r²SCAN-D4": 19.4, "ωB97M(2)": 24.3, "CCSD(T)": 21.8}], "agreement": {"margin": 4.0, "all methods": {"on_each_member's_sign": {"agree": 2, "disagree": 0, "too_close_to_tell": 1}, "on_each_pair's_order": {"agree": 3, "disagree": 0}}, "PBE0-D3(BJ) against ωB97M-V": {"on_each_member's_sign": {"agree": 2, "disagree": 0, "too_close_to_tell": 1}, "on_each_pair's_order": {"agree": 3, "disagree": 0}, "mean_difference": 8.97, "mean_absolute_difference_as_percent_of_the_mean_size": 24.4, "mean_absolute_difference_in_changes_between_members_as_percent_of_their_mean_size": 3.1}, "r²SCAN-D4 against ωB97M-V": {"on_each_member's_sign": {"agree": 2, "disagree": 0, "too_close_to_tell": 1}, "on_each_pair's_order": {"agree": 3, "disagree": 0}, "mean_difference": 1.9, "mean_absolute_difference_as_percent_of_the_mean_size": 9.1, "mean_absolute_difference_in_changes_between_members_as_percent_of_their_mean_size": 10.5}, "ωB97M(2) against ωB97M-V": {"on_each_member's_sign": {"agree": 2, "disagree": 0, "too_close_to_tell": 1}, "on_each_pair's_order": {"agree": 3, "disagree": 0}, "mean_difference": 5.23, "mean_absolute_difference_as_percent_of_the_mean_size": 14.2, "mean_absolute_difference_in_changes_between_members_as_percent_of_their_mean_size": 5.6}, "CCSD(T) against ωB97M-V": {"on_each_member's_sign": {"agree": 2, "disagree": 0, "too_close_to_tell": 1}, "on_each_pair's_order": {"agree": 3, "disagree": 0}, "mean_difference": 5.0, "mean_absolute_difference_as_percent_of_the_mean_size": 15.6, "mean_absolute_difference_in_changes_between_members_as_percent_of_their_mean_size": 17.9}}}]}